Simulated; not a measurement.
{"formula": "LaMg2PtGa", "space_group": "I4mm", "property": "Bader charges", "method": {"name": "r²SCAN, with Bader's analysis of the density", "program": "our DFT code", "known_error": "In our tests on over 100 crystals, our DFT code's and VASP's mean charges of an element differed by 0.01 e in the median, and by about 0.3 e at most, in perchlorates, where our DFT code's match a calculation with all the electrons."}, "notes": ["A Bader charge is not an oxidation state: in a salt it's usually smaller, and in an alloy it also counts how the atoms share the space.", "Our own script averages the atoms' charges, and gives any maximum of the density on a bond between two like atoms of a non-metal or metalloid to those atoms.", "Electrons between the atoms, as in an electride, count as an atom's unless the density has a maximum there.", "The values leave out spin–orbit coupling."], "values": {"mean_charges_e": {"La": 1.55, "Mg": 1.44, "Pt": -2.66, "Ga": -1.77}, "mean_basin_volumes_Å3": {"La": 23.4, "Mg": 7.5, "Pt": 38.4, "Ga": 34.0}}, "structure": {"cell": {"a": 4.248, "c": 12.271}, "sites": [["La", "2a", 0, 0, 0], ["Mg", "4b", 0, 0.5, 0.2416], ["Pt", "2a", 0, 0, 0.601], ["Ga", "2a", 0, 0, 0.3928]], "relaxed_in": "r²SCAN", "starting_structure": "a calculated one from the Open Quantum Materials Database"}, "ground_state": {"method": "r²SCAN", "program": "our DFT code", "energy_above_hull_meV_per_atom": 63, "magnetic_order": "none"}, "run_times": {"this_property": ["Our DFT code, r²SCAN single point with Bader charges (5 atoms, 800 k-points): 17 s on 4 vCPUs (AMD EPYC)."]}}